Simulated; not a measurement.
{"material": "amorphous Fe₅₅P₂₄Co₂₁", "nominal_atomic_percent": {"Co": 21.0, "Fe": 55.0, "P": 24.0}, "how_its_cells_were_made": "The learned potential PET-OMat-S 1.0 cooled 4 melts of about 100 atoms (starting temperature 1500 to 1800 K) at 16 to 20 K/ps, with its pressure corrected to DFT's, to 45% of their starting temperature, and then to 300 K in a few ps. VASP, in r²SCAN at one k-point, with collinear spin from a ferromagnetic start, then relaxed each glass's atoms and volume at 0 K. So fast a quench leaves more disorder than a real glass has, and the composition may really crystallise or unmix.", "cell": "Number 3 of 4. One cell's values scatter about the glass's.", "atoms_in_the_cell": {"Co": 21, "Fe": 54, "P": 23}, "structure": {"method": "A learned potential's quench, relaxed in r²SCAN by VASP.", "cubic_cell_side_angstrom": 10.404, "positions_angstrom": {"Co": [[9.22, 2.64, 10.1], [8.12, 3.76, 7.94], [5.8, 4.41, 1.97], [1.7, 8.93, 5.47], [5.87, 1.51, 1.89], [6.97, 1.88, 6.47], [7.64, 7.8, 6.96], [1.46, 3.38, 9.98], [1.81, 2.43, 7.09], [5.31, 9.27, 1.06], [9.27, 6.26, 8.21], [1.52, 7.11, 1.02], [7.86, 0.81, 3.37], [5.32, 1.21, 8.41], [0.8, 7.81, 7.51], [6.5, 4.32, 6.02], [7.15, 7.88, 3.4], [3.29, 0.44, 6.72], [4.27, 8.78, 5.74], [1.73, 8.16, 3.16], [3.07, 4.7, 2.42]], "Fe": [[1.11, 5.94, 9.23], [4.32, 2.66, 6.34], [5.42, 8.75, 7.9], [2.86, 9.1, 1.23], [9.47, 10.18, 9.87], [7.45, 5.21, 3.76], [9.94, 0.82, 1.63], [9.45, 7.22, 0.25], [8.2, 9.14, 1.44], [4.62, 4.58, 4.33], [1.18, 8.71, 9.68], [10.0, 4.55, 3.67], [2.18, 4.64, 5.41], [3.56, 9.76, 9.26], [5.51, 3.66, 8.3], [4.51, 8.58, 3.39], [0.13, 3.9, 7.78], [3.07, 4.39, 8.36], [8.88, 5.49, 5.77], [3.16, 1.88, 8.85], [0.79, 0.74, 5.54], [3.62, 0.71, 2.34], [5.08, 0.74, 4.42], [2.92, 6.67, 6.81], [1.13, 10.32, 7.9], [10.14, 1.88, 3.73], [6.25, 2.84, 4.16], [1.37, 0.15, 3.0], [0.65, 5.0, 1.28], [2.65, 2.24, 4.49], [6.93, 9.42, 5.25], [7.26, 5.45, 9.75], [6.67, 3.19, 0.1], [8.53, 3.15, 5.17], [7.4, 8.1, 9.51], [7.69, 10.14, 7.73], [6.84, 6.79, 1.32], [4.03, 6.87, 1.54], [9.52, 7.04, 2.69], [3.96, 3.02, 0.52], [9.48, 1.58, 7.35], [0.4, 6.98, 4.97], [8.54, 5.02, 1.42], [6.67, 0.02, 9.95], [5.32, 6.32, 8.02], [7.98, 3.0, 2.49], [3.29, 6.72, 4.37], [1.73, 0.64, 0.31], [9.72, 9.42, 3.8], [3.18, 7.16, 9.34], [9.7, 9.3, 6.25], [4.93, 5.26, 10.27], [1.89, 2.53, 2.03], [5.78, 6.93, 5.57]], "P": [[5.44, 6.4, 3.24], [5.29, 7.59, 10.04], [10.1, 3.11, 1.76], [7.89, 1.22, 0.96], [4.44, 0.83, 0.2], [8.6, 7.6, 4.96], [2.78, 8.74, 7.51], [7.51, 1.82, 8.67], [4.33, 4.98, 6.48], [7.33, 5.73, 7.43], [6.27, 9.86, 2.92], [5.5, 0.23, 6.51], [0.48, 3.16, 5.45], [3.03, 10.27, 4.44], [1.4, 5.93, 3.22], [9.37, 8.5, 8.38], [0.3, 9.04, 1.48], [8.66, 0.71, 5.39], [4.26, 2.85, 2.86], [9.6, 4.83, 9.79], [2.71, 5.13, 0.25], [0.54, 1.7, 9.04], [0.71, 5.8, 6.86]]}}, "density": {"method": "The volume that VASP's r²SCAN gave after the learned potential's quench.", "known_error": "Against 31 measured amorphous metals it was 3% high on average, and its root-mean-square error in a change was 9%.", "g_per_cm3": 7.32}}